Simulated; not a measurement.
{"formula": "K3Ce2DySe6", "space_group": "C2/m", "property": "magnetic ground state among collinear orders", "method": {"name": "r²SCAN+rVV10", "program": "our DFT code", "known_error": "On compounds of Ce, Yb and the actinides in our tests, it told rightly whether a magnet has a net moment or is an antiferromagnet in 29 of 41, and gave moments to 30 of 43 that have no magnetic order. Its competing phases and elements may have used any of our builds. Put on one zero, their energies agreed within 0.13 meV per atom in nine of ten, but about one magnetic run in fifty ended in another state."}, "notes": ["The moments are spins alone, and a site's is that within a sphere whose radius is about 0.4 of its atom's shortest bond.", "Dy is calculated as trivalent, with its 4f electrons held in the core, so their moment and levels are left out. Its PAW file is pslibrary's, regenerated with an added f projector that was set by agreement with VASP.", "r²SCAN leaves the 4f electron of trivalent Ce at the Fermi level, which can make an insulator a metal. A partly filled 4f shell has several states in r²SCAN, and a calculation can end in one that is up to 0.1 eV per atom above the lowest.", "The moment on Ce is the spin alone, without the orbital moment, which opposes the spin and is usually larger."], "caution": "Some of these results are doubtful; see the notes after them.", "values": {"magnetic_order_without_the_4f_moments_of_Dy": "antiferromagnetic", "kind_of_order_is_decided_in_this_method": false, "net_moment_without_the_4f_moments_of_Dy_μB_per_formula_unit": 0.0, "site_moments_without_the_4f_moments_of_Dy_μB": {"Ce": [1.01, -1.01]}, "list_of_orders": [{"order": "the ground state's order (spins opposed in all of the Ce–Ce pairs at 4.30 Å and none at 7.94 Å)", "energy_meV_per_magnetic_atom": -0.4}, {"order": "spins opposed in all of the Ce–Ce pairs at 4.30 Å and all at 7.94 Å", "energy_meV_per_magnetic_atom": -0.4}, {"order": "spins opposed in 2/3 of the Ce–Ce pairs at 4.30 Å and none at 7.94 Å", "energy_meV_per_magnetic_atom": -0.4}, {"order": "spins opposed in 2/3 of the Ce–Ce pairs at 4.30 Å and all at 7.94 Å", "energy_meV_per_magnetic_atom": -0.4}, {"order": "parallel spins", "energy_meV_per_magnetic_atom": 0}]}, "structure": {"cell": {"a": 7.449, "b": 12.902, "c": 7.942, "beta": 108.24}, "sites": [["K", "2a", 0, 0, 0], ["K", "4g", 0, 0.3316, 0], ["Ce", "4h", 0, 0.1665, 0.5], ["Dy", "2d", 0, 0.5, 0.5], ["Se", "4i", 0.2472, 0, 0.7118], ["Se", "8j", 0.2323, 0.3382, 0.7114]], "relaxed_in": "r²SCAN+rVV10", "starting_structure": "a calculated one from the Alexandria database"}, "ground_state": {"method": "r²SCAN+rVV10", "program": "our DFT code", "energy_above_hull_meV_per_atom": 4}, "notes_on_the_results": {"notes": ["By their coarse meshes of k-points, the list's energies can be several meV off.", "The magnetic order is undecided, since the lowest states are too close to rank with confidence. One of them has a net moment of 2.0 μB per formula unit, and the values are for another. Spins are opposed in all of the Ce–Ce pairs at 4.30 Å. The spins form alternating (010) layers, 2.2 to 4.3 Å apart.", "This is the lowest state found from 13 collinear starts. The list's distances and energies, per Ce, are from rougher runs with fewer k-points, on the structure relaxed from parallel spins. With the full k-points, and relaxed only where that promised a gain, this state lies 0.4 meV per Ce below parallel spins. Relaxing this order promised next to no gain, so its structure is the one to which the parallel start relaxed. The gap depends on the order: in r²SCAN+rVV10 and on the same k-points, another state, with a net moment of 2.0 μB per formula unit, has a gap that is 0.09 eV narrower. The list leaves out further states, from −0.4 up.", "Beside the open 4f shell of trivalent Ce, the gap in r²SCAN+rVV10 usually opens at the 4f levels, and one of this size was typically a third of HSE06's in our tests."]}}